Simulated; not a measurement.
{"formula": "Y3Ir3In2Sn", "space_group": "Amm2", "property": "orbital make-up of the electronic states", "method": {"name": "r²SCAN, with Löwdin's projections of the states", "program": "our DFT code", "known_error": "In our tests on 61 crystals, our DFT code and VASP agreed within 0.05 eV on a centre and 1 point on a share nine times in ten, but another choice of orbitals often changes a share by 10 to 60% of itself, and typically moves a centre by 0.1 eV, or by 0.3 for an early metal's d and 0.7 for a metal's p."}, "notes": ["Our DFT code projects the states on free atoms' orbitals, made orthogonal by Löwdin's method, and our own script averages over energy, so counts and shares are approximate.", "A shell's centre is the mean energy of the middle 80% of its filled states, over all its element's atoms, and its marks are the means around their 10% and 90% points. Its count includes its share of the bonds, so a formally empty shell has one too.", "Energies are from the Fermi level, and states are counted down to −12 eV, or −17 for Y 4d, In 5s, In 5p, Sn 5s and Sn 5p. A shell may have gaps between its marks, so its centre is a mean and needn't be a level. Weight in a distant band can pull a mark far out, and the centre too.", "Densities of states are of both spins, and are converged to about 5%, except beside narrow peaks and in dips. Those at the Fermi level are averaged over about 0.1 eV, so beside a steep edge they take in its tail.", "The rest of the states lies in shells that aren't named, such as most elements' outer s, or in no orbital, as between the atoms. Most metals' empty p shells aren't projected on, so their neighbours' counts and shares take in part of that weight.", "The d shell of Y is wide enough to take in part of the neighbours' states, so its weight in the filled states and at the Fermi level can be too high.", "These states are calculated without spin–orbit coupling, which would split In 5p, Ir 5d and Sn 5p."], "structure": {"cell": {"a": 3.949, "b": 12.977, "c": 7.448}, "sites": [["Y", "2a", 0, 0, 0], ["Y", "4d", 0, 0.2032, 0.3907], ["Ir", "2a", 0, 0, 0.5863], ["Ir", "4e", 0.5, 0.1653, 0.0981], ["In", "4e", 0.5, 0.1283, 0.7234], ["Sn", "2b", 0.5, 0, 0.3382]], "relaxed_in": "r²SCAN", "starting_structure": "a calculated one from the Open Quantum Materials Database"}, "values": {"filled_shells": {"Y 4d": {"electrons_per_atom": 2.0, "centre_eV": -2.62, "lower_mark_eV": -5.8, "upper_mark_eV": -0.4}, "Ir 5d": {"electrons_per_atom": 8.2, "centre_eV": -2.4, "lower_mark_eV": -3.8, "upper_mark_eV": -1.2}, "In 5s": {"electrons_per_atom": 1.1, "centre_eV": -6.08, "lower_mark_eV": -7.9, "upper_mark_eV": -2.1}, "In 5p": {"electrons_per_atom": 2.1, "centre_eV": -2.88, "lower_mark_eV": -6.0, "upper_mark_eV": -0.4}, "Sn 5s": {"electrons_per_atom": 1.3, "centre_eV": -8.11, "lower_mark_eV": -9.5, "upper_mark_eV": -3.4}, "Sn 5p": {"electrons_per_atom": 2.7, "centre_eV": -3.37, "lower_mark_eV": -5.7, "upper_mark_eV": -0.5}}, "states_at_the_fermi_level_per_eV_per_atom": 0.64, "mean_states_per_eV_per_atom_in_ranges_from_the_fermi_level": {"−1.5 to 0 eV": 0.55, "−0.3 to 0 eV": 0.57, "0 to 0.3 eV": 0.76, "0 to 1.5 eV": 0.45}, "shares_at_the_fermi_level_percent": {"Y 4d": 36, "Ir 5d": 23, "In 5p": 19, "Sn 5p": 10, "In 5s": 1, "Sn 5s": 1, "the rest": 10}, "states_at_the_fermi_level_per_eV_per_atom_of_its_element": {"Y 4d": 0.7, "Ir 5d": 0.44, "In 5s": 0.04, "In 5p": 0.55, "Sn 5s": 0.037, "Sn 5p": 0.56}}, "ground_state": {"method": "r²SCAN", "program": "our DFT code", "energy_above_hull_meV_per_atom": 2, "magnetic_order": "none"}, "notes_on_the_results": {"notes": ["Within 1.5 eV of the Fermi level the density of states, per eV and atom and averaged over about 0.1 eV, is highest (1.09) at the lower end of that range. Within 1.5 eV of the Fermi level it is lowest (0.19) at +1.35 eV."]}, "run_times": {"this_property": ["Our DFT code, r²SCAN single point with density of states (9 atoms, 324 k-points, 1,700-point k-mesh for the density of states): 39 s on 16 vCPUs (AMD EPYC)."]}}